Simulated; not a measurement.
{"formula": "Ti5NbC3", "space_group": "C2/m", "property": "Bader charges", "method": {"name": "r²SCAN, with Bader's analysis of the density", "program": "our DFT code", "known_error": "In our tests on over 100 crystals, our DFT code's and VASP's mean charges of an element differed by 0.01 e in the median, and by about 0.3 e at most, in perchlorates, where our DFT code's match a calculation with all the electrons."}, "notes": ["Sites are numbered by element in the order of the structure's list, and are given only where an element's atoms differ by 0.05 e or more.", "A Bader charge is not an oxidation state: in a salt it's usually smaller, and in an alloy it also counts how the atoms share the space.", "Our own script averages the atoms' charges, and gives any maximum of the density on a bond between two like atoms of a non-metal or metalloid to those atoms.", "Electrons between the atoms, as in an electride, count as an atom's unless the density has a maximum there."], "structure": {"cell": {"a": 9.531, "b": 7.106, "c": 7.824, "beta": 115.09}, "sites": [["Ti", "4g", 0, 0.2995, 0], ["Ti", "4i", 0.2334, 0, 0.0295], ["Ti", "4i", 0.4316, 0, 0.6338], ["Ti", "8j", 0.1684, 0.2018, 0.6699], ["Nb", "4i", 0.0995, 0, 0.3012], ["C", "2a", 0, 0, 0], ["C", "2c", 0, 0, 0.5], ["C", "4i", 0.3341, 0, 0.8346], ["C", "4i", 0.3377, 0, 0.3319]], "relaxed_in": "r²SCAN", "starting_structure": "a calculated one from the Alexandria database"}, "values": {"mean_charges_e": {"Ti": 1.29, "Nb": 0.55, "C": -2.33}, "charges_of_unlike_sites_e": {"Ti1": 1.29, "Ti2": 1.2, "Ti3": 1.34, "Ti4": 1.3, "C1": -2.29, "C2": -2.28, "C3": -2.37, "C4": -2.32}, "mean_basin_volumes_Å3": {"Ti": 11.5, "Nb": 19.0, "C": 14.5}}, "ground_state": {"method": "r²SCAN", "program": "our DFT code", "energy_above_hull_meV_per_atom": 42, "magnetic_order": "none"}, "run_times": {"this_property": ["Our DFT code, r²SCAN single point with Bader charges (18 atoms, 378 k-points): 33 s on 16 vCPUs (AMD EPYC)."]}}